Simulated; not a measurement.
{"formula": "W3MoSe2S6", "space_group": "P-6m2", "property": "effective masses", "method": {"name": "r²SCAN+rVV10 without spin–orbit coupling or phonons, as the bare bands' conductivity masses, averaged over each edge's carriers at 300 K", "program": "The DFT code and BoltzTraP2 26.3.1", "known_error": "In our tests against HSE06 with spin–orbit coupling, r²SCAN's mean masses were 8% off for the electrons of 12 semiconductors and 13% off for the holes of nine, which were mostly too light."}, "notes": ["A carrier's mass is the harmonic mean over directions.", "The distance to the next band is the least at one k-point, among the states within 0.1 eV of the edge.", "Spin–orbit coupling on its heavy atoms can change the masses markedly.", "Values are capped at 50 mₑ. A heavier mass is only rough, and the interpolation's noise can make it far too light.", "The remaining notes are on the crystal's structure and ground state.", "With spin–orbit coupling a gap in r²SCAN+rVV10 is usually too narrow, so it needn't be nearer the real one than the gap without."], "caution": "Some of these results are doubtful; see the notes after them.", "values": {"electron_mass_mₑ": 0.67, "electron_masses_by_direction_mₑ": {"in the ab plane": 0.45, "along c": "over 50"}, "electron_density_of_states_mass_mₑ": 1.3, "effective_density_of_conduction_states_at_300_K_per_cm3": 3.7e+19, "conduction_bottom_at": "K", "distance_to_the_next_conduction_band_eV": 0.34, "hole_mass_mₑ": 0.86, "hole_masses_by_direction_mₑ": {"in the ab plane": 0.65, "along c": 2.4}, "hole_density_of_states_mass_mₑ": 1.0, "effective_density_of_valence_states_at_300_K_per_cm3": 2.5e+19, "valence_top_at": "Γ", "distance_to_the_next_valence_band_eV": 0.05}, "structure": {"cell": {"a": 3.202, "c": 25.292}, "sites": [["W", "1a", 0, 0, 0], ["W", "2h", "1/3", "2/3", 0.2546], ["Mo", "1b", 0, 0, 0.5], ["Se", "2h", "1/3", "2/3", 0.0673], ["S", "2g", 0, 0, 0.1932], ["S", "2g", 0, 0, 0.3159], ["S", "2h", "1/3", "2/3", 0.4389]], "relaxed_in": "r²SCAN+rVV10", "starting_structure": "a calculated one from the Alexandria database"}, "ground_state": {"method": "r²SCAN+rVV10", "program": "dft", "energy_above_hull_meV_per_atom": 26, "magnetic_order": "none"}, "notes_on_the_results": {"notes": ["Electrons, whose edge lies at K: 0.45 mₑ in the ab plane and over 38000 along c, with a harmonic mean of 0.67. Their density-of-states mass, with all bands and valleys, is 1.29 mₑ. At the edge's own wavevector, the next band lies 0.34 eV higher. Among the states within 0.1 eV of the edge, that vertical distance is no smaller.", "HSE06 puts the valence top at K, so the holes' masses may differ from these.", "With spin–orbit coupling the valence top is at K, so the holes' masses may differ from these.", "The remaining notes are on the crystal's structure and ground state.", "The crystal's relaxation began in space group P3m1 with 12 atoms in the primitive cell, and ended within 0.03 Å of the higher symmetry of space group P-6m2.", "At its size, the gap in r²SCAN+rVV10 is typically 20 to 40% too narrow, by our tests, and can be under half the real one."]}, "run_times": {"this_property": ["r²SCAN+rVV10 single point with band energies, 5 runs (12 atoms, 200 k-points): from 12 s (bands at 42 k-points) to 25 s (bands at 320 k-points) on 16 vCPUs (AMD EPYC), summing to 88 s.", "r²SCAN+rVV10 single point with band energies, 2 runs (12 atoms, 200 k-points): 17 s (bands at 1 k-point) and 19 s (bands at 5 k-points) on 4 vCPUs (AMD EPYC).", "BoltzTraP2, band interpolation and Boltzmann transport (12 atoms, 6 bands, 176 irreducible k-points): 21 s on 4 vCPUs (AMD EPYC).", "Together these used 27 vCPU-minutes."]}}